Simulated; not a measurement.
{"formula": "Nb3AuC2", "space_group": "P6_3/mmc", "property": "Bader charges", "method": {"name": "r²SCAN, with Bader's analysis of the density", "program": "our DFT code", "known_error": "In our tests on over 100 crystals, our DFT code's and VASP's mean charges of an element differed by 0.01 e in the median, and by about 0.3 e at most, in perchlorates, where our DFT code's match a calculation with all the electrons."}, "notes": ["Sites are numbered by element in the order of the structure's list, and are given only where an element's atoms differ by 0.05 e or more.", "A Bader charge is not an oxidation state: in a salt it's usually smaller, and in an alloy it also counts how the atoms share the space.", "Our own script averages the atoms' charges, and gives any maximum of the density on a bond between two like atoms of a non-metal or metalloid to those atoms.", "Electrons between the atoms, as in an electride, count as an atom's unless the density has a maximum there.", "The values leave out spin–orbit coupling."], "values": {"mean_charges_e": {"Nb": 1.6, "Au": -1.07, "C": -1.87}, "charges_of_unlike_sites_e": {"Nb1": 1.66, "Nb2": 1.58}, "mean_basin_volumes_Å3": {"Nb": 12.3, "Au": 23.2, "C": 11.6}}, "structure": {"cell": {"a": 3.212, "c": 18.593}, "sites": [["Nb", "2a", 0, 0, 0], ["Nb", "4f", "1/3", "2/3", 0.1296], ["Au", "2b", 0, 0, 0.25], ["C", "4f", "1/3", "2/3", 0.5724]], "relaxed_in": "r²SCAN", "starting_structure": "a calculated one from the Open Quantum Materials Database"}, "ground_state": {"method": "r²SCAN", "program": "our DFT code", "energy_above_hull_meV_per_atom": 43, "magnetic_order": "none"}, "run_times": {"this_property": ["Our DFT code, r²SCAN single point with Bader charges (12 atoms, 675 k-points): 17 s on 4 vCPUs (AMD EPYC)."]}}